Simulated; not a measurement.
{"formula": "CuAuSn3", "space_group": "P-1", "property": "Mössbauer parameters", "of": {"nucleus": "119Sn"}, "method": {"name": "r²SCAN", "program": "dft", "known_error": "In our tests its isomer shifts missed 27 measured ones by 0.12 mm/s on average, and its splittings were typically a quarter off, and too large for tin(II)."}, "notes": ["The parameters are for atoms at rest. Velocities are for the γ ray of 23.87 keV. The splitting has the sign of eQVzz, for the excited level's tabulated quadrupole moment Q of −132 mb (Stone, IAEA, INDC(NDS)-0833, 2021). A site's number counts its element's sites in the structure's order.", "The isomer shift is against CaSnO₃ or SnO₂, from the density at the nucleus by a straight line that is fitted to the measured shifts of 27 sites. How well it ranks similar crystals hasn't been tested.", "Spin–orbit coupling is left out, which can move the gradients at and beside Au and Sn. In our tests it moved some heavy elements' by next to nothing, and Bi's in Bi₂Se₃ by over half.", "The remaining notes are on the crystal's structure and ground state.", "The crystal's structure is within 0.1 Å of space group C2/m.", "r²SCAN puts grey tin, the reference for Sn, about 0.1 eV per atom too far below white tin, the metal (against the real difference in Mehl et al., arXiv:2010.07168). So a metal's formation energy can be about 0.1 eV too high for each Sn atom, as our fit to measured intermetallics also finds, with a wide scatter. That changes its energy above the hull only where elemental Sn is a competing phase."], "structure": {"cell": {"a": 4.035, "b": 7.194, "c": 7.788, "alpha": 93.43, "beta": 89.97, "gamma": 106.05}, "sites": [["Cu", "2i", 0.2032, 0.4052, 0.0566], ["Au", "2i", 0.3915, 0.7816, 0.4677], ["Sn", "2i", 0.0613, 0.1222, 0.2844], ["Sn", "2i", 0.2376, 0.4762, 0.7007], ["Sn", "2i", 0.4042, 0.8115, 0.0943]], "relaxed_in": "r²SCAN", "starting_structure": "a calculated one from the Alexandria database"}, "values": {"sites": {"Sn1": {"isomer_shift_mm_per_s": 2.72, "quadrupole_splitting_mm_per_s": 0.43, "Vzz_1e21_V_per_m2": -4.99, "asymmetry": 0.56, "Vzz_axis": "at 19° to its shortest bond (to Cu)"}, "Sn2": {"isomer_shift_mm_per_s": 2.54, "quadrupole_splitting_mm_per_s": -0.33, "Vzz_1e21_V_per_m2": 3.79, "asymmetry": 0.58, "Vzz_axis": "at 65° to its shortest bond (to Cu)"}, "Sn3": {"isomer_shift_mm_per_s": 2.45, "quadrupole_splitting_mm_per_s": -0.62, "Vzz_1e21_V_per_m2": 6.93, "asymmetry": 0.72, "Vzz_axis": "at 82° to its shortest bond (to Cu)"}}, "mean_isomer_shift_mm_per_s": 2.57}, "ground_state": {"method": "r²SCAN", "program": "dft", "energy_above_hull_meV_per_atom": 119, "magnetic_order": "none"}, "notes_on_the_results": {"notes": ["At Sn1, a coarser mesh of k-points changes the quadrupole splitting by 0.03 mm/s.", "By Löwdin's projections, Sn1's valence shell holds 1.72 s and 2.46 p electrons, of which the p orbital along the axis of Vzz holds 0.89 electrons, and the two across it 0.78 each on average; Sn2's valence shell holds 1.70 s and 2.59 p electrons, of which the p orbital along the axis of Vzz holds 0.81 electrons, and the two across it 0.89 each on average; Sn3's valence shell holds 1.62 s and 2.63 p electrons, of which the p orbital along the axis of Vzz holds 0.82 electrons, and the two across it 0.91 each on average. These counts move charge from anions to cations, so they compare only between sites with like neighbours, and to about 0.03 electron. In our tests an imbalance of under 0.2 electron followed the gradient poorly. In a few test crystals an s electron was worth about +3.6 mm/s of shift, and a p electron −0.4."]}, "run_times": {"this_property": ["r²SCAN single point with electric field gradients, 2 runs (10 atoms): 36 s (924 k-points) and 93 s (1,872 k-points) on 16 vCPUs (AMD EPYC).", "r²SCAN single point (10 atoms, 480 k-points): 36 s on 16 vCPUs (AMD EPYC).", "Together these used 44 vCPU-minutes."]}}